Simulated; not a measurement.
{"material": "Gd on GaN(10-10)", "family": "contacts to nitride semiconductors", "design": {"semiconductor": "GaN", "face": "(10-10)", "contact": "Gd"}, "name": "Gd on GaN(10-10)", "semiconductor": "GaN", "semiconductor_face": "(10-10)", "contact": "Gd", "contact_structure": "hcp", "contact_space_group": "P6_3/mmc", "spin": "none, so any magnetic order is left out", "terminating_element": null, "segregated_element": null, "method": "Periodic cells of alternating semiconductor and contact, each with two interfaces and its own orientation of the contact, which takes the strain. The learned potential PET-MAD chose each cell's endings and arrangement. Our DFT code then relaxed all but the semiconductor's middle in r²SCAN (PAW, 480 eV). A barrier joins r²SCAN's Fermi level to the bulk's HSE06 band edges through the electrostatic potential in that middle, with spin–orbit coupling in the valence edge. It and the interface energy are means of the cell's two interfaces. The interface energy is against the bulk semiconductor and the strained contact, whose strain energy is the learned potential's, at the chemical potentials given, which are in the middle of any range that is left free, and against the pure element for any added atoms. That with no reservoir has each cell at the potentials that favour it least, of those that the two crystals allow. A relaxation has settled once its forces are under 0.12 eV/Å and the next step promises under 0.03 eV, or once they are under 0.35 eV/Å and two steps have gained under 0.03 eV.", "check_against_measurements": {"summary": "This method failed its comparison with measurements on such contacts. Against published electron barriers of 13 contacts on GaN and AlN, it was 1.16 eV off (root mean square), though studies of n-type and p-type layers differ by more than that among themselves. Within one study, the difference between two contacts was 1.00 eV off, which is worse than the 0.42 eV of predicting none. AlGaN₂, BN, most compounds and interface energies are unchecked. That comparison came before the search was made to favour stoichiometric faces, and a rerun of most of its cases was still worse than predicting none. The calculated gaps of GaN and AlN are 3.15 and 5.61 eV, against a measured 3.43 (Liu et al., MRS Proceedings) and 6.02 (Physical Review B 82, 075208, 2010). So these values are this method's, and aren't known to be a real contact's.", "properties": {}}, "known_limit": "Where our DFT code holds a lanthanide's 4f shell in the core, it uses pslibrary's PAW files with an added f projector. That projector was set by agreement with VASP, so a repeat in VASP isn't wholly independent.", "notes": ["the 4f electrons of Gd are held in the core, as for a trivalent atom", "every interface is clean and at 0 K; the search lets the outer 3 to 4 Å of each crystal mix, which for a reactive metal can take up most or all of the contact, as that may be only 11 Å thick", "the search is short and can miss the lowest arrangement, and the barriers have no image lowering or band bending", "the k-mesh is shifted to leave out the zone's centre, so states at a band's very edge aren't sampled; a negative barrier means that the Fermi level lies in the band, and its size is rough", "VASP supplied the band edges' small steps from the k-mesh to the true extrema, and the spin–orbit shift", "the learned potential was given Y in place of Gd", "in choosing the cells, any more or less N than a stoichiometric face has was priced at whichever end of the semiconductor's range of chemical potentials favours it least"], "caution": "Some of these results are doubtful; see the notes after them.", "electron_barrier_eV": 0.82, "hole_barrier_eV": 2.34, "hse06_band_gap_eV": 3.15, "interface_energy_J_per_m2": -2.45, "interface_energy_with_no_reservoir_J_per_m2": -1.98, "values_are": "means over the cells", "cells_without_a_result": 0, "barrier_standard_error_eV": 0.72, "barrier_standard_error_is": "from the difference between a cell's two interfaces", "chemical_potentials_against_the_elements_eV": {"Ga": -0.65, "N": -0.65, "Gd": 0.0}, "cells": [{"contact_face": "(0001)", "contact_strains_percent": [0.3, -5.6], "area_angstrom2": 33.1, "formula": "Ga27Gd19N30", "electron_barrier_eV": 0.82, "hole_barrier_eV": 2.34, "interface_energy_J_per_m2": -2.45, "rough_electron_barriers_at_the_semiconductors_upper_and_lower_faces_from_the_field_in_its_middle_eV": [0.1, 1.54], "k_mesh": [6, 6, 1], "largest_force_eV_per_angstrom": 0.088, "relaxation_settled": true, "thickest_mixed_layer_angstrom": 2.9, "contact_atoms": 19, "contact_atoms_over_3.6_angstrom_from_the_semiconductors": 6, "structure_from_the_learned_potential": {"lattice_angstrom": [[3.188, 5.194, 0.0], [-3.188, 5.194, 0.0], [-1.379, 1.85, 36.855]], "species": ["Gd", "Gd", "Gd", "N", "N", "Gd", "Gd", "Gd", "N", "Ga", "Ga", "Ga", "Ga", "N", "N", "N", "N", "Ga", "Ga", "Ga", "N", "Ga", "N", "Ga", "N", "Ga", "N", "Ga", "N", "Ga", "N", "Ga", "N", "Ga", "N", "Ga", "N", "Ga", "N", "Ga", "N", "Ga", "N", "Ga", "N", "Ga", "N", "Ga", "N", "Ga", "N", "Ga", "Ga", "N", "N", "N", "Ga", "N", "Ga", "Gd", "Gd", "N", "N", "N", "Gd", "Gd", "Ga", "Gd", "Gd", "Gd", "Gd", "Gd", "Gd", "Gd", "Gd", "Gd"], "cartesian_positions_angstrom": [[0.021, 5.354, -13.823], [0.174, 8.766, -13.775], [-0.099, 1.701, -13.661], [-2.008, 5.293, -12.516], [1.049, 6.998, -12.387], [-1.032, 6.939, -11.157], [-1.19, 3.76, -10.987], [1.874, 5.488, -10.567], [-0.117, 5.363, -9.63], [-0.109, 8.322, -9.0], [0.314, 2.251, -8.946], [-0.042, 5.175, -7.6], [3.168, 5.301, -7.383], [0.016, 3.223, -7.311], [0.012, 8.516, -7.156], [1.516, 5.842, -6.505], [-1.555, 5.846, -6.495], [1.609, 7.785, -6.401], [-1.583, 7.796, -6.359], [1.579, 5.206, -4.623], [1.591, 3.251, -4.562], [-1.582, 5.193, -4.62], [-1.587, 3.238, -4.583], [0.0, 2.599, -3.682], [0.0, 0.642, -3.682], [0.0, 7.792, -3.682], [0.0, 5.836, -3.682], [0.0, 0.002, -1.841], [0.0, 8.433, -1.841], [0.0, 5.196, -1.841], [0.0, 3.239, -1.841], [1.594, 2.599, -0.92], [-1.594, 5.836, -0.92], [-1.594, 2.599, -0.92], [1.594, 5.836, -0.92], [-1.594, 5.196, 0.92], [-1.594, 3.239, 0.92], [1.594, 5.196, 0.92], [1.594, 3.239, 0.92], [0.0, 7.792, 1.841], [0.0, 5.836, 1.841], [0.0, 2.599, 1.841], [0.0, 0.642, 1.841], [0.0, 5.196, 3.682], [0.0, 3.239, 3.682], [0.0, 0.002, 3.682], [0.0, 8.433, 3.682], [-1.599, 2.612, 4.625], [1.594, 5.843, 4.602], [1.594, 2.612, 4.606], [-1.586, 5.851, 4.576], [-1.578, 5.211, 6.347], [1.59, 5.161, 6.374], [1.569, 3.204, 6.5], [-1.615, 3.244, 6.531], [0.042, 0.582, 7.376], [-0.014, 2.522, 7.417], [0.041, 5.788, 7.465], [-0.044, 7.805, 7.524], [-1.356, 4.777, 9.123], [1.867, 5.395, 9.234], [-0.192, 8.622, 9.317], [-0.356, 2.767, 9.383], [-0.08, 5.927, 10.705], [-1.773, 7.617, 10.722], [1.243, 7.747, 11.135], [3.079, 5.244, 12.045], [-0.103, 5.211, 12.854], [-0.052, 1.875, 14.316], [-0.053, 8.733, 14.358], [1.795, 5.384, 17.08], [-1.274, 3.698, 17.147], [-1.298, 7.058, 17.192], [-0.215, 5.367, 20.116], [-0.188, 8.861, 19.98], [-0.224, 1.923, 19.993]]}, "structure_relaxed_in_r2scan": {"lattice_angstrom": [[3.188, 5.194, 0.0], [-3.188, 5.194, 0.0], [-1.273, 1.762, 36.796]], "species": ["Gd", "Gd", "Gd", "N", "N", "Gd", "Gd", "Gd", "N", "Ga", "Ga", "Ga", "Ga", "N", "N", "N", "N", "Ga", "Ga", "Ga", "N", "Ga", "N", "Ga", "N", "Ga", "N", "Ga", "N", "Ga", "N", "Ga", "N", "Ga", "N", "Ga", "N", "Ga", "N", "Ga", "N", "Ga", "N", "Ga", "N", "Ga", "N", "Ga", "N", "Ga", "N", "Ga", "Ga", "N", "N", "N", "Ga", "N", "Ga", "Gd", "Gd", "N", "N", "N", "Gd", "Gd", "Ga", "Gd", "Gd", "Gd", "Gd", "Gd", "Gd", "Gd", "Gd", "Gd"], "cartesian_positions_angstrom": [[-0.154, 5.482, -13.93], [0.04, 8.895, -13.832], [-0.269, 1.843, -13.722], [-2.299, 5.446, -12.448], [0.927, 7.173, -12.39], [-1.182, 7.102, -11.228], [-1.284, 3.9, -11.027], [1.805, 5.585, -10.65], [-0.204, 5.788, -9.468], [0.202, 7.928, -9.026], [-0.015, 2.276, -8.952], [-0.055, 5.226, -7.528], [3.165, 5.277, -7.455], [0.008, 3.274, -7.3], [0.017, 8.493, -7.224], [1.537, 5.855, -6.477], [-1.596, 5.861, -6.471], [1.604, 7.806, -6.378], [-1.587, 7.814, -6.4], [1.584, 5.199, -4.63], [1.593, 3.246, -4.57], [-1.59, 5.206, -4.629], [-1.589, 3.249, -4.561], [0.0, 2.599, -3.682], [0.0, 0.642, -3.682], [0.0, 7.792, -3.682], [0.0, 5.836, -3.682], [0.0, 0.002, -1.841], [0.0, 8.433, -1.841], [0.0, 5.196, -1.841], [0.0, 3.239, -1.841], [1.594, 2.599, -0.92], [-1.594, 5.836, -0.92], [-1.594, 2.599, -0.92], [1.594, 5.836, -0.92], [-1.594, 5.196, 0.92], [-1.594, 3.239, 0.92], [1.594, 5.196, 0.92], [1.594, 3.239, 0.92], [0.0, 7.792, 1.841], [0.0, 5.836, 1.841], [0.0, 2.599, 1.841], [0.0, 0.642, 1.841], [0.0, 5.196, 3.682], [0.0, 3.239, 3.682], [0.0, 0.002, 3.682], [0.0, 8.433, 3.682], [-1.599, 2.607, 4.633], [1.593, 5.84, 4.594], [1.594, 2.61, 4.613], [-1.586, 5.851, 4.561], [-1.57, 5.214, 6.345], [1.593, 5.164, 6.391], [1.575, 3.208, 6.482], [-1.603, 3.248, 6.512], [0.042, 0.574, 7.329], [-0.006, 2.503, 7.403], [0.034, 5.807, 7.437], [-0.036, 7.814, 7.525], [-1.286, 4.765, 9.145], [1.936, 5.431, 9.318], [-0.164, 8.588, 9.321], [-0.321, 2.729, 9.357], [-0.017, 5.859, 10.779], [-1.764, 7.607, 10.765], [1.234, 7.798, 11.228], [3.125, 5.263, 12.072], [-0.045, 5.224, 12.986], [-0.017, 1.88, 14.354], [-0.03, 8.729, 14.366], [1.729, 5.442, 17.004], [-1.261, 3.793, 17.068], [-1.288, 7.089, 17.146], [-0.21, 5.419, 20.001], [-0.215, 8.917, 19.816], [-0.251, 1.975, 19.82]]}}], "notes_on_the_results": {"notes": ["in cell 1 one or more of the contact's atoms have at least four N neighbours, as in their nitride, which the mixed layer's thickness can miss; the barrier is that of this reacted interface", "in cell 1 the two interfaces together hold much more N than the semiconductor's formula gives, as the search could add and remove atoms; a real contact with less N to draw on could have another barrier", "at electron barriers under 0.29 eV the Fermi level is inside r²SCAN's own conduction band, whose electrons may hold the barrier up", "in its cell the two crystals have mixed, so the interface isn't abrupt: the barrier there is that of the mixed layer found, and not of the contact's own crystal and face, and the interface energy includes the heat of that reaction, as far as this thin cell and short search let it go", "the search could add or remove atoms at the chemical potentials given, as if from a reservoir, and the interface energy includes what that gained; had the two crystals been their only source, with pure elements left over, the same cells would give −1.98 J/m², or less if those elements reacted in turn"]}, "run_times": ["structure search with the learned potential PET-MAD (76 atoms): 433 s on 16 vCPUs (AMD EPYC).", "r²SCAN relaxation in our DFT code (76 atoms): 1,005 s on 16 vCPUs (AMD EPYC).", "r²SCAN single point in our DFT code (76 atoms): 473 s on 16 vCPUs (AMD EPYC)."]}